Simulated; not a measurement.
{"material": "amorphous SiO₂/largely crystalline HfO₂ with an oxide layer of Ac, at 3.6×10¹⁴ cations/cm²", "family": "thinner and thicker dipole layers between amorphous silica and largely crystalline hafnia", "design": {"dopant": "Ac", "codopant": null, "share": 50, "cations": 4}, "added_cations_1e14_per_cm2": {"Ac": 3.63}, "method": "Learned potentials made this structure. NEP89 quenched the two films, and PET-MAD relaxed them, and then, with every mass set to 25 u, melted the middle of the stack at 5000 K, held it at 3200 K for 4.5 ps, cooled it to 1400 K in 9 ps and then to 100 K, and relaxed it. r²SCAN at 500 eV (PAW, Γ point, dipole correction) then relaxed it for up to 12 steps, towards 0.12 eV/Å. Atoms tagged 0 stayed where the potentials put them, and those tagged 2 moved as one body. The undoped stacks' and crystalline oxides' values were calculated beforehand in the DFT code, with the same PAW files. A threshold shift is the vacuum step of a blank, which is the same stack with a layer of HfO₂, less this stack's. The blank's layer has as many cations as this one. What HSE06 adds to the blank is taken from a blank with eight. No cell was tested for whether bonds still join the silica to the hafnia.", "check_against_measurements": "At this dose the method failed its check. With La, Al and Y, mean shifts from the blank were 0.165 V off, where predicting no shift gives 0.166, though the three came out in the measured order. From the stack with no layer, which wasn't the check's zero, they were 0.05 V off. The measured values were interpolated or scaled from other doses, and the other elements and quantities are unchecked at this one. No measured shift was compared for Ac.", "limits": "There is no silicon channel, gate metal or fixed charge, and the layer was put at the interface by hand. The potentials have no explicit long-range electrostatics. PET-MAD's energies favour large dipoles more than r²SCAN's do, so it probably exaggerates differences between layers. The slab's free faces can set its gap. The melt's height is fixed by an assumed volume for each oxide, which the added thickness mostly repeats.", "note": "This is one small glass. Its step scatters from glass to glass by 0.6 to 1.2 V, depending on the layer, so only the mean of many is a prediction. A state's shares are as the DFT code divides it among the atoms, and another division would give other shares.", "zero_of_the_shifts": "The blank only adds HfO₂ to HfO₂, which should shift nothing, yet its vacuum step lies 0.21 ± 0.05 V from that of the stack with no layer, for an unknown cause. So the zero of these shifts is unsure by about that much, and those from the blank were mostly more negative than the measured ones.", "threshold_shift_of_all_cells_V": {"mean": -0.321, "standard_error": 0.074, "cells": 128, "mean_from_the_stack_with_no_layer": -0.108}, "r2SCAN": {"vacuum_step_hafnia_less_silica_eV": -1.302, "slab_gap_eV": 3.825, "highest_filled_state_shares": {"Si": 0.01, "O": 0.94, "Hf": 0.0, "Ac": 0.05}, "lowest_empty_state_shares": {"Si": 0.0, "O": 0.43, "Hf": 0.56, "Ac": 0.01}, "threshold_shift_V": -1.106, "largest_force_left_eV_per_angstrom": 0.091, "dopants": {"Ac": {"effective_coordination_number": 5.47, "oxygen_bond_angstrom": 2.527, "share_of_its_oxygens_on_Si": 0.53, "share_of_its_oxygens_on_Hf": 0.58}}, "Si_O_Si_bridges": 38, "oxygens_on_one_Si": 20, "O_O_bonds": 0}, "structure_from_the_learned_potentials": {"cell_angstrom": [10.5, 10.5, 28.0], "elements": "Si O O O O O Si O O O O O Si Si O Si O O O Si O O O Si O Si Si Si O O Si Si O Si Si Si O O O Si Si O Si O O Si O O O O O Si O Si O O O O Si O Si O Si O O O O O O O O O O O O O O O Hf Hf O O O O O Hf Hf Hf Hf O O O O O O O Hf O Hf Hf O Hf O Hf Hf O O O O O Hf O O O O O O Hf O O O Hf O O Hf Hf O Hf O O Hf O Hf Hf O Hf O O O O O O Hf Hf Ac Ac Ac O Ac O O O O O", "tags": "1101111100111111100001001000011101100010000010000010101010100010111001111112221212212121112122112122222122211121121221121211111222122122111222111111111111", "positions_angstrom": [[10.293, 3.379, 11.072], [1.932, 5.774, 12.932], [5.498, 1.942, 7.662], [5.736, 7.232, 11.272], [9.025, 3.088, 12.076], [3.566, 7.832, 9.858], [2.533, 6.699, 9.323], [9.194, 1.12, 14.749], [8.62, 5.064, 6.562], [3.021, 6.167, 7.869], [0.663, 1.126, 13.089], [7.872, 5.469, 11.87], [5.005, 8.319, 10.381], [7.834, 4.018, 12.708], [3.744, 3.913, 12.516], [9.62, 7.697, 15.033], [9.204, 8.032, 16.542], [2.45, 4.68, 5.66], [6.457, 4.384, 7.891], [3.416, 8.642, 6.123], [3.221, 0.674, 7.302], [8.174, 5.938, 9.137], [1.993, 8.897, 6.919], [6.089, 3.212, 6.84], [8.071, 5.452, 16.706], [8.752, 9.887, 7.184], [2.376, 6.126, 6.354], [6.188, 8.374, 7.674], [5.011, 3.895, 5.836], [3.708, 1.568, 9.748], [2.411, 4.727, 11.869], [5.131, 4.179, 13.428], [9.232, 0.253, 5.885], [8.87, 6.042, 10.594], [8.234, 1.198, 16.071], [0.744, 7.982, 7.446], [3.233, 3.182, 7.655], [9.786, 8.64, 7.357], [1.108, 7.47, 8.989], [7.53, 5.58, 7.678], [8.826, 3.444, 6.464], [0.48, 1.343, 7.502], [0.002, 1.269, 5.943], [3.533, 9.895, 5.093], [2.569, 5.483, 10.413], [3.462, 3.5, 6.056], [7.404, 2.807, 5.992], [4.726, 8.61, 7.057], [8.807, 0.345, 8.504], [3.287, 2.171, 5.149], [7.159, 9.581, 12.441], [3.953, 1.818, 8.204], [0.078, 8.73, 14.213], [2.821, 0.724, 5.696], [1.358, 3.444, 11.597], [9.991, 2.781, 5.536], [6.322, 3.449, 12.53], [9.069, 2.975, 8.006], [5.614, 9.811, 12.753], [6.768, 6.92, 7.256], [9.789, 1.638, 8.563], [0.836, 6.633, 6.516], [0.236, 1.747, 14.509], [7.237, 9.408, 7.01], [4.706, 9.618, 11.374], [10.287, 2.04, 10.076], [10.03, 4.868, 10.505], [3.229, 7.18, 5.442], [1.272, 0.677, 5.182], [9.225, 7.502, 11.108], [8.011, 4.339, 14.278], [6.049, 8.729, 9.23], [2.904, 3.654, 17.39], [1.272, 1.439, 15.723], [8.628, 1.798, 19.303], [10.02, 5.358, 22.858], [1.963, 5.364, 22.897], [7.531, 3.616, 21.089], [4.835, 10.059, 15.561], [0.815, 0.108, 22.478], [3.382, 6.798, 16.932], [10.058, 3.607, 20.9], [1.964, 8.857, 22.897], [6.694, 0.678, 15.899], [4.765, 5.37, 22.839], [10.032, 0.184, 18.786], [3.396, 8.862, 21.363], [2.464, 8.669, 17.445], [9.628, 4.644, 15.562], [3.607, 8.645, 19.113], [4.766, 1.869, 22.841], [0.013, 6.312, 15.055], [10.057, 7.11, 20.901], [4.806, 7.114, 20.88], [1.054, 7.306, 17.942], [5.184, 8.843, 17.085], [8.648, 5.365, 21.385], [4.813, 0.489, 13.53], [8.648, 1.865, 21.385], [0.816, 7.11, 22.479], [7.533, 7.117, 21.089], [6.056, 0.118, 22.472], [4.765, 8.867, 22.837], [2.026, 5.58, 17.715], [0.817, 3.609, 22.48], [2.277, 0.11, 21.079], [4.805, 3.613, 20.884], [3.997, 0.778, 16.863], [1.368, 10.266, 18.009], [3.382, 5.472, 19.24], [6.058, 3.616, 22.472], [8.856, 0.28, 17.22], [6.85, 7.541, 18.547], [7.205, 5.367, 22.902], [3.631, 1.864, 19.216], [2.28, 3.613, 21.082], [10.02, 8.866, 22.857], [6.707, 7.16, 12.99], [5.451, 5.766, 13.558], [1.967, 1.859, 22.897], [0.134, 3.354, 14.492], [6.058, 7.117, 22.469], [8.869, 5.312, 19.256], [8.382, 2.82, 16.605], [4.962, 7.135, 18.439], [6.591, 4.084, 16.438], [2.956, 9.199, 15.504], [3.397, 1.862, 21.365], [7.208, 1.869, 22.907], [7.529, 0.119, 21.091], [2.24, 1.674, 17.431], [7.205, 8.868, 22.903], [3.396, 5.364, 21.365], [4.445, 3.675, 18.756], [2.277, 7.112, 21.078], [8.647, 8.868, 21.383], [9.044, 8.94, 19.244], [5.997, 2.748, 17.896], [0.236, 4.529, 17.341], [4.804, 0.115, 20.884], [10.025, 1.859, 22.853], [10.056, 0.106, 20.898], [8.722, 7.154, 18.258], [9.62, 3.486, 18.77], [2.816, 1.05, 11.825], [5.897, 0.379, 18.609], [2.359, 7.945, 13.521], [0.605, 2.113, 18.63], [9.729, 9.655, 12.155], [8.292, 7.502, 14.114], [5.306, 8.554, 13.821], [1.646, 9.449, 11.87], [5.487, 5.223, 17.72], [5.261, 3.663, 14.962]]}, "structure_after_r2SCAN": {"cell_angstrom": [10.5, 10.5, 28.0], "elements": "Si O O O O O Si O O O O O Si Si O Si O O O Si O O O Si O Si Si Si O O Si Si O Si Si Si O O O Si Si O Si O O Si O O O O O Si O Si O O O O Si O Si O Si O O O O O O O O O O O O O O O Hf Hf O O O O O Hf Hf Hf Hf O O O O O O O Hf O Hf Hf O Hf O Hf Hf O O O O O Hf O O O O O O Hf O O O Hf O O Hf Hf O Hf O O Hf O Hf Hf O Hf O O O O O O Hf Hf Ac Ac Ac O Ac O O O O O", "tags": "1101111100111111100001001000011101100010000010000010101010100010111001111112221212212121112122112122222122211121121221121211111222122122111222111111111111", "positions_angstrom": [[10.296, 3.314, 11.06], [1.904, 5.586, 12.95], [5.498, 1.942, 7.662], [5.711, 7.109, 11.172], [9.01, 3.01, 12.027], [3.554, 7.808, 9.803], [2.509, 6.675, 9.318], [9.114, 0.99, 14.592], [8.62, 5.064, 6.562], [3.021, 6.167, 7.869], [0.597, 1.082, 12.967], [7.839, 5.36, 11.816], [4.995, 8.251, 10.341], [7.794, 3.908, 12.638], [3.748, 3.803, 12.393], [9.574, 7.576, 14.969], [9.158, 7.883, 16.486], [2.45, 4.68, 5.66], [6.457, 4.384, 7.891], [3.416, 8.642, 6.123], [3.221, 0.674, 7.302], [8.192, 5.91, 9.121], [1.993, 8.897, 6.919], [6.089, 3.212, 6.84], [8.023, 5.276, 16.634], [8.752, 9.887, 7.184], [2.376, 6.126, 6.354], [6.188, 8.374, 7.674], [5.011, 3.895, 5.836], [3.743, 1.558, 9.741], [2.405, 4.628, 11.824], [5.114, 4.064, 13.312], [9.232, 0.253, 5.885], [8.861, 5.961, 10.586], [8.167, 1.04, 15.929], [0.744, 7.982, 7.446], [3.233, 3.182, 7.655], [9.786, 8.64, 7.357], [1.091, 7.451, 8.981], [7.53, 5.58, 7.678], [8.826, 3.444, 6.464], [0.48, 1.343, 7.502], [0.002, 1.269, 5.943], [3.533, 9.895, 5.093], [2.546, 5.463, 10.405], [3.462, 3.5, 6.056], [7.404, 2.807, 5.992], [4.726, 8.61, 7.057], [8.807, 0.345, 8.504], [3.287, 2.171, 5.149], [7.084, 9.37, 12.452], [3.953, 1.818, 8.204], [-0.004, 8.646, 14.181], [2.821, 0.724, 5.696], [1.368, 3.354, 11.528], [9.991, 2.781, 5.536], [6.302, 3.319, 12.422], [9.069, 2.975, 8.006], [5.542, 9.672, 12.732], [6.768, 6.92, 7.256], [9.789, 1.638, 8.563], [0.836, 6.633, 6.516], [0.16, 1.63, 14.403], [7.237, 9.408, 7.01], [4.678, 9.53, 11.336], [10.29, 1.984, 10.065], [10.034, 4.805, 10.495], [3.229, 7.18, 5.442], [1.272, 0.677, 5.182], [9.166, 7.413, 11.135], [7.937, 4.199, 14.217], [6.056, 8.72, 9.228], [2.834, 3.448, 17.244], [1.184, 1.274, 15.614], [8.518, 1.592, 19.161], [9.937, 5.173, 22.714], [1.88, 5.179, 22.753], [7.448, 3.431, 20.945], [4.737, 9.88, 15.478], [0.732, -0.076, 22.334], [3.271, 6.632, 16.774], [9.974, 3.423, 20.757], [1.881, 8.672, 22.754], [6.632, 0.522, 15.787], [4.681, 5.185, 22.695], [9.936, 0.005, 18.647], [3.312, 8.678, 21.219], [2.317, 8.459, 17.375], [9.579, 4.55, 15.453], [3.53, 8.464, 18.968], [4.683, 1.684, 22.697], [0.005, 6.21, 14.992], [9.974, 6.925, 20.757], [4.722, 6.93, 20.737], [0.958, 7.062, 17.896], [5.187, 8.653, 16.967], [8.565, 5.181, 21.241], [4.764, 0.359, 13.509], [8.564, 1.681, 21.241], [0.732, 6.926, 22.336], [7.45, 6.933, 20.946], [5.972, -0.067, 22.329], [4.681, 8.682, 22.693], [1.965, 5.37, 17.544], [0.733, 3.424, 22.336], [2.194, -0.075, 20.936], [4.721, 3.428, 20.741], [3.938, 0.609, 16.788], [1.274, 10.083, 17.908], [3.294, 5.28, 19.087], [5.974, 3.432, 22.328], [8.835, 0.111, 17.045], [6.785, 7.281, 18.431], [7.121, 5.183, 22.758], [3.536, 1.701, 19.094], [2.196, 3.428, 20.939], [9.937, 8.681, 22.713], [6.695, 7.07, 12.895], [5.457, 5.642, 13.458], [1.883, 1.674, 22.753], [0.076, 3.237, 14.422], [5.974, 6.932, 22.326], [8.792, 5.105, 19.142], [8.328, 2.646, 16.494], [4.895, 6.963, 18.256], [6.536, 3.921, 16.298], [2.868, 9.05, 15.483], [3.313, 1.677, 21.222], [7.124, 1.684, 22.763], [7.446, -0.066, 20.947], [2.164, 1.478, 17.322], [7.121, 8.684, 22.759], [3.312, 5.18, 21.221], [4.374, 3.489, 18.602], [2.193, 6.928, 20.934], [8.564, 8.683, 21.24], [8.907, 8.783, 19.116], [5.943, 2.592, 17.77], [0.158, 4.336, 17.221], [4.72, -0.069, 20.74], [9.941, 1.675, 22.71], [9.972, -0.079, 20.754], [8.671, 6.953, 18.162], [9.499, 3.281, 18.589], [2.794, 0.962, 11.782], [5.891, 0.178, 18.486], [2.278, 7.806, 13.47], [0.504, 1.929, 18.503], [9.691, 9.629, 12.121], [8.238, 7.307, 14.091], [5.187, 8.395, 13.758], [1.601, 9.349, 11.842], [5.378, 5.049, 17.532], [5.19, 3.506, 14.832]]}, "run_times": ["melt and quench of 2 cells with the learned potential PET-MAD, 64 runs (154 atoms): 1,925 to 4,629 s each on 4 vCPUs (AMD EPYC, Intel Xeon).", "r²SCAN relaxation, 128 runs (154 atoms): 229 to 1,231 s each on 16 vCPUs (AMD EPYC, Intel Xeon).", "HSE06 single point, 4 runs (154 atoms): 626 to 1,275 s each on 16 vCPUs (AMD EPYC)."]}